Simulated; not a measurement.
{"formula": "Ba4FeRuO8", "space_group": "Cmmm", "property": "Mössbauer parameters", "of": {"nucleus": "99Ru"}, "method": {"name": "r²SCAN", "program": "dft", "known_error": "In our tests its isomer shifts missed 11 measured ones by 0.06 mm/s on average, of a range of 1.9."}, "notes": ["Those differ slightly, which adds to the error of any difference between the runs, and can by itself fail a check.", "The parameters are for atoms at rest. Velocities are for the γ ray of 89.4 keV. They are calculated without the U, on the structure and in the magnetic order that r²SCAN+U gave. The coupling is eQVzz, for the excited level's tabulated quadrupole moment Q of +231 mb (Stone, IAEA, INDC(NDS)-0833, 2021).", "The hyperfine field rests on the calculated magnetic order, leaves out its orbital and dipolar parts, which can be as large, and isn't given as a value. In our tests on two oxides, with parallel spins, it was 0.9 and 2.9 times the measured one.", "The isomer shift is against Ru metal, from the density at the nucleus by a straight line that is fitted to the measured shifts of 11 sites. Four of those are complex ions, which we calculated in salts of our own choice. We haven't compared this nucleus's calculated couplings with measured ones.", "The gradients are those of the magnetic state, whose order, uneven filling of the orbitals or slight distortion can give a site a gradient or an asymmetry that the structure's symmetry forbids.", "The gradient at Ru depends on how its open d shell is filled, which spin–orbit coupling, left out here, can change. In our tests on four salts of Fe with nearly degenerate d orbitals, the splittings were mostly 1.6 to 3 times too large.", "The remaining notes are on the crystal's structure and ground state.", "r²SCAN+U can choose the wrong magnetic order, or give one to a crystal that really has none."], "caution": "The crystal's structure or ground state is in some doubt; see the notes after the results.", "values": {"sites": {"Ru": {"isomer_shift_mm_per_s": 0.0, "quadrupole_coupling_mm_per_s": -0.11, "Vzz_1e21_V_per_m2": -1.46, "asymmetry": 0.3, "Vzz_axis": "along b (towards a neighbouring O)", "contact_hyperfine_field_T": null}}}, "structure": {"cell": {"a": 5.717, "b": 13.232, "c": 5.722}, "sites": [["Ba", "4i", 0, 0.3552, 0], ["Ba", "4j", 0, 0.1434, 0.5], ["Fe", "2a", 0, 0, 0], ["Ru", "2c", 0.5, 0, 0.5], ["O", "4i", 0, 0.1508, 0], ["O", "4j", 0, 0.3494, 0.5], ["O", "8o", 0.2566, 0, 0.258]], "relaxed_in": "r²SCAN+U (U = 2.5 eV on Fe)", "starting_structure": "a guess, made by putting other elements into another crystal's structure, and relaxing or resizing it with learned potentials"}, "ground_state": {"method": "r²SCAN+U", "program": "dft", "energy_above_hull_meV_per_atom": 0, "magnetic_order": "antiferromagnetic"}, "notes_on_the_results": {"notes": ["At Ru the calculation gives a contact hyperfine field of size 48.1 T.", "By Löwdin's projections, Ru's d orbitals hold 6.01 electrons, and dxy + dx²−y² − (dxz + dyz)/2 − dz² is −0.03, with z along the axis of Vzz. These counts move charge from anions to cations, so they compare only between sites with like neighbours, and to about 0.03 electron. A positive imbalance makes Vzz more positive, but uneven p orbitals, which aren't counted, often outweigh it.", "The remaining notes are on the crystal's structure and ground state.", "In its magnetic order, a distortion shifts atoms by up to 0.03 Å, which is averaged out in the structure that is given.", "The crystal has moments on Ru, which has no U, and in our tests on such compounds the gap in r²SCAN+U was typically a third of HSE06's.", "The ground state leaves out spin–orbit coupling, which is strong on Ru, and can change or remove the moments, and with them the order and any gap."]}, "run_times": {"this_property": ["r²SCAN single point, 2 runs (28 atoms, spin-polarised): 20 s (24 k-points) and 30 s (96 k-points) on 16 vCPUs (AMD EPYC).", "r²SCAN single point with electric field gradients (28 atoms, 96 k-points, spin-polarised): 2.0 min on 16 vCPUs (AMD EPYC).", "r²SCAN single point (28 atoms, 96 k-points, spin-polarised): 2.6 min on 16 vCPUs (AMD EPYC).", "Together these used 88 vCPU-minutes."]}}